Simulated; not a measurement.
{"formula": "Sr(OH)2·H2O", "space_group": "Pmc2_1", "property": "electric field gradients and quadrupole couplings", "method": {"name": "r²SCAN+rVV10", "program": "dft", "known_error": "In our tests on 74 crystals, 83 quadrupole couplings of various elements lay typically 10% from the measured ones, and within 25% four times in five, though small ones can be far off."}, "notes": ["The gradients are for atoms at rest. Vzz is the tensor's principal value of largest size. A coupling is the size of eQVzz/h, for the isotope's tabulated quadrupole moment Q (Stone, IAEA, INDC(NDS)-0833, 2021). A site's number counts its element's sites in the structure's order.", "Our tests had no ²H. Where water or a CH₃, NH₃ or NH₄ group turns, a measured coupling is an average, and can be far smaller.", "The remaining notes are on the crystal's structure and ground state.", "The gap in r²SCAN+rVV10 is typically 20 to 30% too narrow, by our tests."], "caution": "The crystal's structure or ground state is in some doubt; see the notes after the results.", "values": {"sites": {"Sr": {"Vzz_1e21_V_per_m2": 4.43, "asymmetry": 0.71, "isotope": "87Sr", "quadrupole_coupling_size_MHz": 32.7, "highest_NQR_line_MHz": 5.21}, "O1": {"Vzz_1e21_V_per_m2": -10.9, "asymmetry": 0.78, "Vzz_axis": "at 90° to the line to its nearest atom, an H", "isotope": "17O", "quadrupole_coupling_size_MHz": 6.76, "highest_NQR_line_MHz": 1.85}, "O2": {"Vzz_1e21_V_per_m2": 13.3, "asymmetry": 0.08, "Vzz_axis": "towards a neighbouring H", "isotope": "17O", "quadrupole_coupling_size_MHz": 8.26, "highest_NQR_line_MHz": 2.47}, "O3": {"Vzz_1e21_V_per_m2": 13.1, "asymmetry": 0.12, "Vzz_axis": "towards a neighbouring H", "isotope": "17O", "quadrupole_coupling_size_MHz": 8.09, "highest_NQR_line_MHz": 2.42}, "H1": {"Vzz_1e21_V_per_m2": 4.51, "asymmetry": 0.0, "isotope": "2H", "quadrupole_coupling_size_MHz": 0.312, "highest_NQR_line_MHz": 0.234}, "H2": {"Vzz_1e21_V_per_m2": 4.44, "asymmetry": 0.02, "isotope": "2H", "quadrupole_coupling_size_MHz": 0.307, "highest_NQR_line_MHz": 0.232}, "H3": {"Vzz_1e21_V_per_m2": 2.61, "asymmetry": 0.11, "isotope": "2H", "quadrupole_coupling_size_MHz": 0.18, "highest_NQR_line_MHz": 0.14}}}, "structure": {"cell": {"a": 3.646, "b": 6.117, "c": 6.578}, "sites": [["Sr", "2a", 0, 0.1317, 0], ["O", "2a", 0, 0.2837, 0.3767], ["O", "2b", 0.5, 0.0632, 0.7162], ["O", "2b", 0.5, 0.4425, 0.011], ["H", "2b", 0.5, 0.2029, 0.648], ["H", "2b", 0.5, 0.4696, 0.1556], ["H", "4c", 0.2091, 0.3766, 0.4245]], "relaxed_in": "r²SCAN+rVV10", "starting_structure": "a calculated one from the Materials Project"}, "ground_state": {"method": "r²SCAN+rVV10", "program": "dft", "energy_above_hull_meV_per_atom": 0, "magnetic_order": "none"}, "notes_on_the_results": {"notes": ["By Löwdin's projections, O1's p orbital along the axis of Vzz holds 1.88 electrons, and the two across it 1.57 each on average; O2's p orbital along the axis of Vzz holds 1.46 electrons, and the two across it 1.79 each on average; O3's p orbital along the axis of Vzz holds 1.47 electrons, and the two across it 1.79 each on average. These counts move charge from anions to cations, so they compare only between sites with like neighbours, and to about 0.03 electron. In our tests such counts followed large changes of a gradient, but not always those of about 10%.", "The remaining notes are on the crystal's structure and ground state.", "The crystal's relaxation began in space group P2_1 with 16 atoms in the primitive cell, and ended within 0.03 Å of the higher symmetry of space group Pmc2_1.", "Learned potentials relaxed some other structures of this formula and put them higher, and DFT didn't calculate them, so one may still be lower."]}, "run_times": {"this_property": ["r²SCAN+rVV10 single point with electric field gradients (16 atoms, 240 k-points): 7 s on 16 vCPUs (Intel Xeon).", "r²SCAN+rVV10 single point (16 atoms, 240 k-points): 13 s on 16 vCPUs (Intel Xeon).", "Together these used 5.3 vCPU-minutes."]}}